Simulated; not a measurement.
{"formula": "Tl2Hg2PdCl8", "space_group": "C2/m", "property": "Seebeck coefficient against doping and temperature", "of": {"carriers": "electrons"}, "method": {"name": "Boltzmann equation at a constant relaxation time, on r²SCAN's bands with spin–orbit coupling and without rVV10", "program": "The DFT code and BoltzTraP2 26.3.1", "known_error": "In our only tests with gaps over 1 eV in r²SCAN, on three oxides and TiCoSb, whose gaps reach 2.2 eV, it fell short of all 14 measured coefficients, typically by a third. Our checks add no k-points between the lines that a note describes, so a value can occasionally be off by several times what they show, above all where many bands cross near an edge, as in a supercell."}, "notes": ["Each mass is that of one parabolic band with as many electrons and the same conductivity or Seebeck coefficient.", "While one sign of carrier conducts, the coefficient depends on how the relaxation time changes with energy, and not on its length. The second set of values has scattering in proportion to the density of states, which in doped crystals missed measurements by more, nearly always falling short, and sometimes had the wrong sign.", "The highest power factor is sought among the dopings of 10¹⁷ to 10²¹ per cm³ that give the coefficient the carriers' own sign, and leave the Fermi level within 0.5 eV of the gap.", "Doping only moves the Fermi level in the static crystal's bands, which is crude at 10²¹ per cm³. Phonon drag and polarons are left out, and whether the crystal can be so doped or so heated isn't calculated.", "The remaining notes are on the crystal's structure and ground state.", "In our tests on compounds of Rh, Ir, Pd, Pt or Au with oxygen or a halogen, the gap in r²SCAN+rVV10 was typically 30 to 50% narrower than HSE06's, which may itself be too wide."], "caution": "Some of these results are doubtful; see the notes after them.", "structure": {"cell": {"a": 11.287, "b": 6.633, "c": 9.571, "beta": 108.74}, "sites": [["Tl", "4i", 0.3983, 0, 0.1663], ["Hg", "4i", 0.134, 0, 0.4029], ["Pd", "2a", 0, 0, 0], ["Cl", "4i", 0.0849, 0, 0.6959], ["Cl", "4i", 0.3517, 0, 0.5068], ["Cl", "8j", 0.138, 0.2431, 0.1305]], "relaxed_in": "r²SCAN+rVV10", "starting_structure": "a measured one from the Crystallography Open Database"}, "values": {"net_doping_per_cm3": [1e+18, 1e+19, 1e+20, 1e+21], "seebeck_coefficient_microvolt_per_K": {"300 K": [-702, -503, -303, -92], "600 K": [-731, -532, -333, -122], "900 K": [-744, -545, -346, -136]}, "seebeck_coefficient_with_scattering_by_density_of_states_microvolt_per_K": {"300 K": [-738, -540, -340, -125], "600 K": [-763, -564, -364, -150], "900 K": [-768, -570, -370, -156]}, "seebeck_coefficient_by_axis_microvolt_per_K": {"best conducting": {"300 K": [-705, -506, -306, -93], "600 K": [-732, -534, -334, -123], "900 K": [-745, -546, -347, -136]}, "second": {"300 K": [-636, -438, -238, -31], "600 K": [-677, -478, -279, -75], "900 K": [-698, -502, -303, -100]}, "third": {"300 K": [-657, -458, -259, -60], "600 K": [-702, -503, -304, -102], "900 K": [-711, -530, -331, -130]}}, "conductivity_over_relaxation_time_1e18_per_ohm_m_s": {"300 K": [0.011, 0.11, 1.1, 11], "600 K": [0.011, 0.11, 1.1, 10], "900 K": [0.0098, 0.098, 0.98, 9.2]}, "conductivity_over_relaxation_time_by_axis_1e18_per_ohm_m_s": {"best conducting": {"300 K": [0.032, 0.32, 3.2, 31], "600 K": [0.031, 0.31, 3.1, 29], "900 K": [0.029, 0.29, 2.9, 27]}, "second": {"300 K": [0.0014, 0.014, 0.13, 0.67], "600 K": [0.00081, 0.0081, 0.078, 0.53], "900 K": [0.0006, 0.006, 0.059, 0.44]}, "third": {"300 K": [0.00012, 0.0012, 0.012, 0.075], "600 K": [8.4e-05, 0.00084, 0.0082, 0.065], "900 K": [7.1e-05, 0.0007, 0.0069, 0.059]}}, "undoped_seebeck_coefficient_microvolt_per_K": {"900 K": -753}, "undoped_seebeck_coefficient_with_scattering_by_density_of_states_microvolt_per_K": {"900 K": -967}, "undoped_seebeck_coefficient_by_axis_microvolt_per_K": {"best conducting": {"900 K": -971}, "second": {"900 K": 857}, "third": {"900 K": 636}}, "undoped_conductivity_over_relaxation_time_1e18_per_ohm_m_s": {"900 K": 0.00021}, "undoped_conductivity_over_relaxation_time_by_axis_1e18_per_ohm_m_s": {"best conducting": {"900 K": 0.00056}, "second": {"900 K": 6e-05}, "third": {"900 K": 1.9e-05}}, "undoped_carriers_of_each_sign_per_cm3": {"900 K": 1.9e+16}, "fermi_level_above_the_conduction_band_bottom_eV": {"300 K": [-0.16, -0.1, -0.04, 0.05], "600 K": [-0.35, -0.24, -0.11, 0.04], "900 K": [-0.55, -0.38, -0.19, 0.02]}, "conductivity_mass_in_electron_masses": {"300 K": [2.5, 2.5, 2.5, 2.6], "600 K": [2.7, 2.7, 2.7, 2.8], "900 K": [2.9, 2.9, 2.9, 3.1]}, "seebeck_mass_in_electron_masses": {"300 K": [5.0, 5.0, 4.9, 3.3], "600 K": [3.1, 3.1, 3.1, 2.3], "900 K": [2.3, 2.3, 2.3, 1.8]}, "highest_power_factor_over_relaxation_time_1e10_W_per_m_K2_s": {"300 K": 14, "600 K": 18, "900 K": 20}, "doping_at_that_power_factor_per_cm3": {"300 K": 4e+20, "600 K": 5e+20, "900 K": 5e+20}, "seebeck_coefficient_at_that_power_factor_microvolt_per_K": {"300 K": -187, "600 K": -188, "900 K": -195}, "gap_of_these_bands_eV": 1.78}, "ground_state": {"method": "r²SCAN+rVV10", "program": "dft", "energy_above_hull_meV_per_atom": 0, "magnetic_order": "none"}, "notes_on_the_results": {"notes": ["The bands have a gap of 1.78 eV, against a gap of 1.83 eV without spin–orbit coupling.", "Within 0.3 eV of their bottom, the conduction bands have minima at the zone-boundary point k = (0.5, 0.5, −0.5) (one valley). Here k is in the reciprocal axes of the conventional cell. Valleys with a barrier of under 15 meV between them count as one. Where two bands cross, the interpolation can make the crossing look like a valley.", "The sums count the calculated bands' states within 1.2 eV of the band edges, with BoltzTraP2's limit on the Fermi function's argument (fd._FD_XMAX) set to 60. For the second set, our script finds the mean squared velocity at each energy in bins of 0.005 meV, on up to eight randomly shifted k-meshes.", "BoltzTraP2 interpolated the bands from 750 k-points that symmetry leaves distinct, and misses further points near the edges by about 1 meV. The crystal's lattice planes lie up to 9.1 Å apart, so each k-point near a band edge was put on a line of 16 across the zone, at right angles to those planes. As a check, the sums were repeated with lines of half as many, and with a Fourier series that is smoother from one line to the next, each time with other random shifts. That changes the given tables of Seebeck coefficients and conductivities by 1% or less, with a coefficient's size taken as at least 86 μV/K and at most 500.", "The undoped values hang on the gap, and the coefficient above all on the assumption that electrons and holes have the same relaxation time. At 900 K they hold only for a perfect crystal, since a real one's defects can outnumber so few carriers. At 300 and 600 K so few carriers cross the gap that they aren't given.", "The values without an axis are for grains of all orientations side by side. In so low a symmetry the axes are the conductivity's principal ones, which are found anew at each doping and temperature. It can conduct under 5% as well along the second and along the third as it does at best, so the coefficient there is of little use."]}, "run_times": {"this_property": ["r²SCAN single point, 2 runs (13 atoms): 12 s (30 k-points) and 29 s (120 k-points) on 4 vCPUs (AMD EPYC).", "r²SCAN single point with band energies, 2 runs (13 atoms, 30 k-points): 9 s (bands at 78 k-points) and 12 s (bands at 49 k-points) on 16 vCPUs (AMD EPYC).", "r²SCAN+SOC single point with band energies, 3 runs (13 atoms, 30 k-points): from 14 s (bands at 5 k-points) to 60 s (bands at 138 k-points) on 16 vCPUs, summing to 96 s.", "r²SCAN+SOC single point with band energies, 3 runs (13 atoms, 30 k-points): from 2.1 min (bands at 203 k-points) to 2.4 min (bands at 204 k-points) on 16 vCPUs (Intel Xeon), summing to 6.6 min.", "BoltzTraP2, band interpolation and Boltzmann transport, 3 runs (13 atoms, 10 bands): from 13 s (750 irreducible k-points) to 14 s (381 irreducible k-points) on 4 vCPUs (AMD EPYC), summing to 41 s.", "BoltzTraP2, band interpolation and search for valleys (13 atoms, 10 bands, 146 irreducible k-points): 3 s on 4 vCPUs (AMD EPYC).", "Together these used 2.4 vCPU-hours."]}}